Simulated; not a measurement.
{"formula": "Ba3Mg4Ge4", "space_group": "Immm", "property": "relaxed structure and formation energy", "method": {"name": "r²SCAN", "program": "dft", "known_error": "On alloys and other crystals with few anions or none in our tests, it missed measured formation enthalpies by 0.05 eV per atom and volumes by 1.5% on average. Its competing phases and elements may have used any of our builds. Put on one zero, their energies agreed within 0.13 meV per atom in nine of ten, but about one magnetic run in fifty ended in another state."}, "notes": ["A learned potential took the relaxation's first steps, and DFT finished it. No distortion of lower symmetry was looked for, except any that an order of spins or orbitals brings, so the crystal may be unstable against one.", "The hull is built from a list of measured and predicted phases of these elements, in the same method. Most of those were relaxed by a learned potential and then loosely by DFT, which in a few left the potential's cell as it was.", "A label such as Ba1 counts that element's sites, in the structure's order.", "The formation energy is relative to bcc Ba, hcp Mg and diamond Ge.", "Our list of phases has no other structure of this formula, so none was compared."], "caution": "Some of these results are doubtful; see the notes after them.", "structure": {"cell": {"a": 4.903, "b": 7.51, "c": 15.842}, "sites": [["Ba", "2a", 0, 0, 0], ["Ba", "4j", 0.5, 0, 0.3802], ["Mg", "8l", 0, 0.2981, 0.3292], ["Ge", "4h", 0, 0.1756, 0.5], ["Ge", "4i", 0, 0, 0.2182]], "relaxed_in": "r²SCAN", "before_relaxation": {"source": "a calculated one from the Alexandria database", "space_group": "Immm", "cell": {"a": 4.929, "b": 7.555, "c": 15.958}, "sites": [["Ba", "2a", 0, 0, 0], ["Ba", "4j", 0.5, 0, 0.3787], ["Mg", "8l", 0, 0.2995, 0.3297], ["Ge", "4h", 0, 0.1762, 0.5], ["Ge", "4i", 0, 0, 0.2175]]}}, "values": {"formation_energy_eV_per_atom": -0.547, "energy_above_hull_meV_per_atom": 57, "cohesive_energy_eV_per_atom": 3.14, "band_gap_eV": 0.0, "states_at_fermi_level_per_eV_per_atom": 0.07, "unenhanced_sommerfeld_coefficient_mJ_per_K2_per_mol_of_atoms": 0.17, "density_g_per_cm3": 4.55, "volume_Å3_per_atom": 26.52, "magnetic_order": "none", "dimensions_of_bonding": 3, "is_polar": false, "nearest_neighbours_Å": {"Ge–Ge": 2.64, "Mg–Ge": 2.85, "Ba–Ge": 3.37}, "neighbours": {"Ba1": "6 Ge at 3.46 Å, 8 Mg at 3.95 Å and 4 Ba at 4.21 Å", "Ba2": "6 Ge (4 at 3.37 and 2 at 3.55 Å), 6 Mg (4 at 3.42 and 2 at 3.65 Å) and 3 Ba (1 at 3.80 and 2 at 4.21 Å) [2 more Ge at 4.07 Å]", "Mg": "4 Ge (1 at 2.85, 1 at 2.86 and 2 at 2.98 Å), 1 Mg at 3.03 Å and 5 Ba (2 at 3.42, 1 at 3.65 and 2 at 3.95 Å) [2 more Mg at 3.58 Å]", "Ge1": "1 Ge at 2.64 Å, 2 Mg at 2.86 Å and 6 Ba (4 at 3.37 and 2 at 3.46 Å)", "Ge2": "6 Mg (2 at 2.85 and 4 at 2.98 Å) and 3 Ba (1 at 3.46 and 2 at 3.55 Å) [2 more Ba at 4.07 Å]"}, "lowest_mixture_of_other_formulas": [{"formula": "BaMgGe", "space_group": "P4/nmm", "share_of_atoms": 0.545, "formation_energy_eV_per_atom": -0.643, "structure_is_from": "the Materials Project"}, {"formula": "BaMg2Ge2", "space_group": "I4/mmm", "share_of_atoms": 0.455, "formation_energy_eV_per_atom": -0.556, "structure_is_from": "the Materials Project"}], "energy_above_that_mixture_meV_per_atom": 57}, "notes_on_the_results": {"notes": ["The states at the Fermi level are averaged over about 0.1 eV. Its bands overlap so little that this average may be what gives it most of them, so they and the Sommerfeld coefficient are only rough.", "No moments survive from a start with parallel spins.", "It has no gap, as the valence and conduction bands overlap, by at least 0.15 eV.", "Its bands, in r²SCAN, touch or overlap only slightly, and that functional can close a real gap."]}, "run_times": {"relaxation_and_ground_state": ["The learned potential PET-MAD, first guess at the structure, which DFT may not use (11 atoms): 9 s on 4 vCPUs (Intel Xeon).", "r²SCAN single point, 4 runs (11 atoms): from 13 s (45 k-points, spin-polarised) to 25 s (320 k-points) on 4 vCPUs (AMD EPYC), summing to 71 s.", "r²SCAN relaxation (11 atoms, 135 k-points, 5 steps): 10 s on 16 vCPUs (AMD EPYC).", "r²SCAN single point with band energies, 2 runs (11 atoms, 160 k-points): 15 s (bands at 162 k-points) and 21 s (bands at 479 k-points) on 16 vCPUs (AMD EPYC).", "r²SCAN single point with band energies (11 atoms, 160 k-points, bands at 14 k-points): 17 s on 4 vCPUs (AMD EPYC).", "Together these used 19 vCPU-minutes."]}}